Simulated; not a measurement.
{"material": "amorphous Sc₂O₃ on InAs", "family": "amorphous insulators on silicon, germanium and other cubic channels", "design": {"channel": "InAs", "host": "Sc", "guest": "Sc", "share": 0.1, "nitrogen": 0}, "what": "one periodic stack of amorphous Sc₂O₃ and InAs(001), with two interfaces", "formula": "In48Sc64As40O108", "method": "A stack is periodic, with two abrupt interfaces on InAs(001), and has no native oxide, interlayer, hydrogen or fixed charge. Both of the channel's faces end in In. The insulator has just enough extra anions to take the electrons of the faces' cut bonds. The insulator was melted and quenched between the faces by the learned potential PET-MAD, with every mass set to 25 u, under restraints that keep the channel whole, its back bonds free of anions, the anions apart and the film unpolarised. Then r²SCAN relaxed it for up to about eight steps at one k-point, with the channel's inner planes held, and lined up the two sides by the potentials at their atoms. The insulator's edges are medians over 6 cells of the glass alone, which PET-MAD quenched and r²SCAN relaxed. They are from PBE0 with 1/ε∞ of exact exchange, in one snapshot of PET-MAD's zero-point and 300 K vibrations. The channel's edges are HSE06's at r²SCAN's lattice, with the valence edge raised as spin–orbit coupling raises r²SCAN's. The code is our DFT code, but for the channel's lattice and spin–orbit shift and the glass's ε∞, which are VASP's.", "check_against_measurements": {"summary": "This method failed its check, against internal photoemission from one group on 12 channels and photoemission from seven groups on silicon. Between channels, a change in the insulator's conduction edge over the channel's valence edge was 0.68 eV off (root mean square), where 0.5 was allowed and predicting no change gives 0.70. A change of insulator was 0.69 eV off for electrons, against 0.64, and 0.87 for holes, against 0.92. Without silica, both were about twice as far off as predicting no change. Against internal photoemission, the conduction edges of insulators other than silica lay 0.5 eV too low on silicon, on average, and 0.5 eV too high on germanium. Barriers for holes were 0.7 eV too high on average, and Al₂O₃'s and HfO₂'s on silicon 0.9 to 2.3 eV too high. Nine of the alloy channels weren't compared, SiGe among them. The channel's gap, which the barrier for electrons subtracts, is unchecked, as are the density, the permittivity and the bonds.", "properties": {}}, "caveats": ["The potential feels no long-range field, and it sets where the ions near the interface end up, and so the interface's dipole. Melting eight pairs again in r²SCAN moved their mean barriers by up to 0.7 eV, and the standard errors leave that out.", "A stack has a gap if r²SCAN gives it over 0.3 eV at its one k-point. The others are averaged in, and the mean is unsound if they are the majority.", "By our own rule, a cell is partly crystallised if its cations' strongest Bragg peak is over half a perfect crystal's. Glassy ones have 0.15 to 0.4 of it, and some lie between.", "The hybrid's gaps of these glasses can miss those of real films by about 2 eV either way. Silica's is 9.9 eV against a measured 8.9 (Afanas'ev and Stesmans, 2000)."], "this_stack": {"electron_barrier_ev": 3.377, "hole_barrier_ev": 2.164, "r2scan_gap_at_one_k_point_ev": 1.268}, "mean_of_all_stacks": {"electron_barrier_ev": 3.276, "hole_barrier_ev": 2.265, "percent_with_a_gap": 100.0}, "partly_crystallised": false, "strongest_bragg_peak_of_the_cations": 0.162, "mean_atom_of_the_channel_faces": {"bonds_to_insulator_anions": 2.25, "bonds_to_insulator_cations": 0.188, "bonds_along_the_face": 0.0, "share_with_under_four_bonds": 0.0}, "largest_force_left_ev_angstrom": 0.06, "quench_ps": 13.8, "structure_from_learned_potential": {"lattice_angstrom": [[12.219, 0.0, 0.0], [0.0, 12.219, 0.0], [0.0, 0.0, 33.503]], "sites_fractional": [["In", 0.0176, 0.0176, 0.4446], ["In", 0.2408, 0.2526, 0.4546], ["In", 0.9652, 0.4979, 0.4563], ["In", 0.2389, 0.7607, 0.4717], ["In", 0.5198, 0.0404, 0.4583], ["In", 0.7525, 0.2537, 0.4595], ["In", 0.5126, 0.5227, 0.4487], ["In", 0.729, 0.7293, 0.4624], ["As", 0.1221, 0.392, 0.4134], ["As", 0.3797, 0.1363, 0.4102], ["As", 0.1364, 0.868, 0.4119], ["As", 0.3626, 0.6405, 0.4145], ["As", 0.6283, 0.3764, 0.4106], ["As", 0.8681, 0.1304, 0.4089], ["As", 0.6232, 0.8797, 0.4179], ["As", 0.8658, 0.6368, 0.4105], ["In", 0.0043, 0.2569, 0.3657], ["In", 0.2568, 0.0037, 0.3655], ["In", 0.0025, 0.7502, 0.365], ["In", 0.2529, 0.5056, 0.3656], ["In", 0.5046, 0.255, 0.3639], ["In", 0.7472, 0.996, 0.3655], ["In", 0.4985, 0.7551, 0.3671], ["In", 0.7506, 0.5009, 0.3642], ["As", 0.125, 0.125, 0.3191], ["As", 0.375, 0.375, 0.3191], ["As", 0.125, 0.625, 0.3191], ["As", 0.375, 0.875, 0.3191], ["As", 0.625, 0.125, 0.3191], ["As", 0.875, 0.375, 0.3191], ["As", 0.625, 0.625, 0.3191], ["As", 0.875, 0.875, 0.3191], ["In", 0.0, 0.0, 0.2735], ["In", 0.25, 0.25, 0.2735], ["In", 0.0, 0.5, 0.2735], ["In", 0.25, 0.75, 0.2735], ["In", 0.5, 0.0, 0.2735], ["In", 0.75, 0.25, 0.2735], ["In", 0.5, 0.5, 0.2735], ["In", 0.75, 0.75, 0.2735], ["As", 0.125, 0.375, 0.2279], ["As", 0.375, 0.125, 0.2279], ["As", 0.125, 0.875, 0.2279], ["As", 0.375, 0.625, 0.2279], ["As", 0.625, 0.375, 0.2279], ["As", 0.875, 0.125, 0.2279], ["As", 0.625, 0.875, 0.2279], ["As", 0.875, 0.625, 0.2279], ["In", 0.0, 0.25, 0.1824], ["In", 0.25, 0.0, 0.1824], ["In", 0.0, 0.75, 0.1824], ["In", 0.25, 0.5, 0.1824], ["In", 0.5, 0.25, 0.1824], ["In", 0.75, 0.0, 0.1824], ["In", 0.5, 0.75, 0.1824], ["In", 0.75, 0.5, 0.1824], ["As", 0.125, 0.125, 0.1368], ["As", 0.375, 0.375, 0.1368], ["As", 0.125, 0.625, 0.1368], ["As", 0.375, 0.875, 0.1368], ["As", 0.625, 0.125, 0.1368], ["As", 0.875, 0.375, 0.1368], ["As", 0.625, 0.625, 0.1368], ["As", 0.875, 0.875, 0.1368], ["In", 0.0021, 0.0024, 0.0885], ["In", 0.2524, 0.2472, 0.0915], ["In", 0.0073, 0.4928, 0.0909], ["In", 0.2526, 0.7479, 0.0896], ["In", 0.4944, 0.0057, 0.0914], ["In", 0.7453, 0.2573, 0.0876], ["In", 0.5098, 0.4912, 0.0933], ["In", 0.7488, 0.7514, 0.0926], ["As", 0.1415, 0.3758, 0.0432], ["As", 0.3653, 0.1206, 0.0429], ["As", 0.1399, 0.8834, 0.0422], ["As", 0.3981, 0.6246, 0.0486], ["As", 0.6068, 0.3712, 0.0395], ["As", 0.8856, 0.1438, 0.0402], ["As", 0.6199, 0.8773, 0.0475], ["As", 0.8746, 0.6223, 0.0475], ["In", 0.0384, 0.255, 0.9891], ["In", 0.2408, 0.0266, 0.983], ["In", 0.9994, 0.7555, 0.0076], ["In", 0.306, 0.4786, 0.0027], ["In", 0.4653, 0.2253, 0.9841], ["In", 0.7647, 0.9918, 0.0082], ["In", 0.4973, 0.7573, 0.9972], ["In", 0.7116, 0.5378, 0.0062], ["O", 0.1069, 0.7496, 0.7534], ["Sc", 0.7934, 0.8964, 0.7242], ["O", 0.4432, 0.2827, 0.6559], ["O", 0.6301, 0.3556, 0.5569], ["O", 0.7949, 0.4912, 0.7348], ["O", 0.8045, 0.2112, 0.5211], ["O", 0.0086, 0.5363, 0.7376], ["O", 0.1903, 0.0155, 0.5543], ["Sc", 0.5729, 0.4752, 0.8476], ["O", 0.7836, 0.2908, 0.7763], ["O", 0.2314, 0.9328, 0.6654], ["O", 0.306, 0.4791, 0.6733], ["O", 0.2926, 0.8859, 0.7347], ["Sc", 0.2411, 0.8077, 0.7818], ["Sc", 0.857, 0.6521, 0.5553], ["O", 0.642, 0.3146, 0.7112], ["Sc", 0.9122, 0.8538, 0.6296], ["O", 0.4554, 0.938, 0.6742], ["Sc", 0.3885, 0.5171, 0.7257], ["Sc", 0.3656, 0.0981, 0.5485], ["Sc", 0.7031, 0.0919, 0.9195], ["O", 0.9078, 0.3601, 0.5878], ["O", 0.7187, 0.2379, 0.8856], ["Sc", 0.5201, 0.333, 0.6071], ["O", 0.1223, 0.7562, 0.5188], ["Sc", 0.8315, 0.5372, 0.9078], ["Sc", 0.3632, 0.5967, 0.5367], ["Sc", 0.5631, 0.9985, 0.7152], ["O", 0.6725, 0.5432, 0.8033], ["Sc", 0.2456, 0.1564, 0.8492], ["Sc", 0.2918, 0.0486, 0.706], ["O", 0.05, 0.3788, 0.9478], ["O", 0.4074, 0.354, 0.7459], ["O", 0.5873, 0.1118, 0.6721], ["O", 0.9615, 0.5574, 0.5157], ["O", 0.233, 0.5156, 0.5176], ["O", 0.2202, 0.7268, 0.6756], ["Sc", 0.127, 0.7033, 0.6289], ["Sc", 0.0881, 0.0556, 0.7844], ["Sc", 0.3504, 0.3774, 0.899], ["Sc", 0.281, 0.2867, 0.6441], ["Sc", 0.8127, 0.3227, 0.8364], ["O", 0.2914, 0.2191, 0.5156], ["Sc", 0.8355, 0.1242, 0.7708], ["O", 0.4054, 0.5065, 0.861], ["O", 0.9981, 0.6405, 0.5896], ["O", 0.2234, 0.6098, 0.9758], ["Sc", 0.0845, 0.3987, 0.8769], ["O", 0.0693, 0.1152, 0.6459], ["O", 0.6927, 0.9471, 0.951], ["O", 0.997, 0.7705, 0.6733], ["Sc", 0.9188, 0.3709, 0.7492], ["O", 0.8266, 0.7013, 0.9089], ["Sc", 0.7562, 0.795, 0.9496], ["O", 0.2987, 0.9949, 0.8657], ["O", 0.142, 0.4963, 0.8317], ["O", 0.0922, 0.8623, 0.6069], ["O", 0.5797, 0.0647, 0.8817], ["Sc", 0.2595, 0.5904, 0.8585], ["Sc", 0.3761, 0.5598, 0.625], ["Sc", 0.6439, 0.1812, 0.5429], ["O", 0.5899, 0.3383, 0.8156], ["O", 0.879, 0.0757, 0.9217], ["O", 0.3655, 0.7516, 0.5148], ["O", 0.7314, 0.5594, 0.5704], ["O", 0.4474, 0.9938, 0.5127], ["O", 0.0941, 0.3526, 0.6527], ["O", 0.8683, 0.373, 0.477], ["O", 0.316, 0.1148, 0.6444], ["O", 0.9054, 0.9263, 0.5728], ["O", 0.8424, 0.4903, 0.6502], ["O", 0.1685, 0.9188, 0.9392], ["O", 0.4778, 0.6873, 0.6514], ["O", 0.5662, 0.5249, 0.7239], ["Sc", 0.9381, 0.3239, 0.5294], ["Sc", 0.5982, 0.5115, 0.536], ["O", 0.3765, 0.3659, 0.9615], ["O", 0.4386, 0.0999, 0.733], ["Sc", 0.732, 0.1986, 0.681], ["O", 0.2597, 0.6637, 0.8051], ["O", 0.107, 0.4466, 0.5772], ["O", 0.2433, 0.2231, 0.7038], ["O", 0.6229, 0.2037, 0.9564], ["Sc", 0.6912, 0.4876, 0.682], ["O", 0.1239, 0.0289, 0.7263], ["O", 0.7114, 0.0309, 0.5535], ["Sc", 0.4475, 0.862, 0.5504], ["O", 0.3747, 0.0984, 0.9504], ["O", 0.7283, 0.4518, 0.8753], ["Sc", 0.6566, 0.4088, 0.7633], ["Sc", 0.1281, 0.577, 0.7809], ["O", 0.4946, 0.5933, 0.5754], ["Sc", 0.9446, 0.1378, 0.8709], ["O", 0.3804, 0.8043, 0.9575], ["Sc", 0.9942, 0.4801, 0.6198], ["O", 0.9454, 0.6912, 0.8259], ["Sc", 0.9214, 0.6254, 0.698], ["O", 0.5844, 0.808, 0.5747], ["O", 0.633, 0.8437, 0.7255], ["Sc", 0.7536, 0.405, 0.6025], ["Sc", 0.5612, 0.2242, 0.8587], ["O", 0.0868, 0.1018, 0.9689], ["O", 0.4957, 0.1705, 0.5788], ["O", 0.8878, 0.2368, 0.7016], ["O", 0.9882, 0.17, 0.56], ["Sc", 0.4661, 0.062, 0.6328], ["O", 0.258, 0.634, 0.5923], ["O", 0.4565, 0.4883, 0.5059], ["O", 0.2335, 0.4866, 0.749], ["Sc", 0.7336, 0.8673, 0.5625], ["Sc", 0.2276, 0.3655, 0.5497], ["O", 0.387, 0.9688, 0.5888], ["O", 0.9105, 0.9524, 0.7686], ["O", 0.2208, 0.1698, 0.7913], ["O", 0.5315, 0.3595, 0.8951], ["Sc", 0.6215, 0.6638, 0.6144], ["O", 0.0586, 0.5721, 0.6627], ["O", 0.2145, 0.2967, 0.876], ["O", 0.0837, 0.3358, 0.7344], ["O", 0.7024, 0.2688, 0.6282], ["Sc", 0.3619, 0.8003, 0.6848], ["Sc", 0.2272, 0.7583, 0.9453], ["Sc", 0.2462, 0.3035, 0.7554], ["O", 0.7916, 0.7565, 0.6022], ["Sc", 0.1903, 0.0204, 0.619], ["O", 0.6022, 0.4711, 0.6306], ["Sc", 0.487, 0.246, 0.7107], ["O", 0.9967, 0.0041, 0.5069], ["O", 0.1861, 0.7372, 0.8854], ["O", 0.124, 0.8943, 0.8111], ["O", 0.6541, 0.6877, 0.9766], ["O", 0.0465, 0.7035, 0.9504], ["O", 0.2007, 0.2319, 0.5906], ["O", 0.793, 0.7707, 0.5181], ["O", 0.0946, 0.3076, 0.5131], ["Sc", 0.0507, 0.1868, 0.7051], ["Sc", 0.1371, 0.4645, 0.6976], ["Sc", 0.1278, 0.8523, 0.7017], ["O", 0.7229, 0.0554, 0.7331], ["Sc", 0.0455, 0.2421, 0.6106], ["O", 0.6923, 0.65, 0.671], ["Sc", 0.1531, 0.9178, 0.8719], ["O", 0.61, 0.1672, 0.4847], ["Sc", 0.9939, 0.9708, 0.9435], ["Sc", 0.0687, 0.8927, 0.5482], ["O", 0.3625, 0.4017, 0.5947], ["Sc", 0.9919, 0.7185, 0.887], ["Sc", 0.1227, 0.1427, 0.5227], ["O", 0.0923, 0.0784, 0.854], ["Sc", 0.9744, 0.8069, 0.785], ["O", 0.7675, 0.4602, 0.9545], ["O", 0.2176, 0.4918, 0.9072], ["Sc", 0.572, 0.6937, 0.709], ["O", 0.4036, 0.1922, 0.8697], ["O", 0.1409, 0.1191, 0.4637], ["O", 0.9523, 0.2994, 0.8688], ["O", 0.9905, 0.1708, 0.7664], ["Sc", 0.1053, 0.5886, 0.5438], ["O", 0.8997, 0.4462, 0.8056], ["O", 0.6389, 0.5975, 0.4839], ["O", 0.4123, 0.6862, 0.727], ["O", 0.9922, 0.5448, 0.8975], ["Sc", 0.4236, 0.0441, 0.8983], ["Sc", 0.8742, 0.0661, 0.5416], ["O", 0.8332, 0.9317, 0.67], ["Sc", 0.0996, 0.5359, 0.9469], ["O", 0.8873, 0.8723, 0.9793], ["Sc", 0.8307, 0.5857, 0.7886], ["Sc", 0.6708, 0.3461, 0.9258], ["O", 0.8341, 0.1384, 0.8299], ["O", 0.9961, 0.8843, 0.8918], ["O", 0.8632, 0.7257, 0.7467]]}, "structure_after_r2scan": {"lattice_angstrom": [[12.219, 0.0, 0.0], [0.0, 12.219, 0.0], [0.0, 0.0, 33.503]], "sites_fractional": [["In", 0.0143, 0.0064, 0.4439], ["In", 0.2273, 0.2464, 0.4569], ["In", 0.9603, 0.4891, 0.4561], ["In", 0.2384, 0.7435, 0.4728], ["In", 0.512, 0.0308, 0.4565], ["In", 0.7457, 0.2429, 0.4589], ["In", 0.5088, 0.5134, 0.4481], ["In", 0.7271, 0.7161, 0.4615], ["As", 0.1185, 0.3877, 0.4133], ["As", 0.3716, 0.1344, 0.4108], ["As", 0.1374, 0.8585, 0.4124], ["As", 0.3614, 0.6351, 0.4141], ["As", 0.6258, 0.3692, 0.4098], ["As", 0.8667, 0.1242, 0.4086], ["As", 0.6225, 0.8727, 0.4178], ["As", 0.8655, 0.6306, 0.4096], ["In", 0.0014, 0.2532, 0.3662], ["In", 0.2528, 0.9997, 0.3664], ["In", 0.0011, 0.7488, 0.3652], ["In", 0.25, 0.5018, 0.3658], ["In", 0.4991, 0.2495, 0.3643], ["In", 0.7442, 0.9924, 0.3657], ["In", 0.497, 0.7524, 0.3673], ["In", 0.7473, 0.4969, 0.3646], ["As", 0.125, 0.125, 0.3191], ["As", 0.375, 0.375, 0.3191], ["As", 0.125, 0.625, 0.3191], ["As", 0.375, 0.875, 0.3191], ["As", 0.625, 0.125, 0.3191], ["As", 0.875, 0.375, 0.3191], ["As", 0.625, 0.625, 0.3191], ["As", 0.875, 0.875, 0.3191], ["In", 0.0, 0.0, 0.2735], ["In", 0.25, 0.25, 0.2735], ["In", 0.0, 0.5, 0.2735], ["In", 0.25, 0.75, 0.2735], ["In", 0.5, 0.0, 0.2735], ["In", 0.75, 0.25, 0.2735], ["In", 0.5, 0.5, 0.2735], ["In", 0.75, 0.75, 0.2735], ["As", 0.125, 0.375, 0.2279], ["As", 0.375, 0.125, 0.2279], ["As", 0.125, 0.875, 0.2279], ["As", 0.375, 0.625, 0.2279], ["As", 0.625, 0.375, 0.2279], ["As", 0.875, 0.125, 0.2279], ["As", 0.625, 0.875, 0.2279], ["As", 0.875, 0.625, 0.2279], ["In", 0.0, 0.25, 0.1824], ["In", 0.25, 0.0, 0.1824], ["In", 0.0, 0.75, 0.1824], ["In", 0.25, 0.5, 0.1824], ["In", 0.5, 0.25, 0.1824], ["In", 0.75, 0.0, 0.1824], ["In", 0.5, 0.75, 0.1824], ["In", 0.75, 0.5, 0.1824], ["As", 0.125, 0.125, 0.1368], ["As", 0.375, 0.375, 0.1368], ["As", 0.125, 0.625, 0.1368], ["As", 0.375, 0.875, 0.1368], ["As", 0.625, 0.125, 0.1368], ["As", 0.875, 0.375, 0.1368], ["As", 0.625, 0.625, 0.1368], ["As", 0.875, 0.875, 0.1368], ["In", 0.0017, 0.0023, 0.088], ["In", 0.2526, 0.2474, 0.0908], ["In", 0.0074, 0.4922, 0.0902], ["In", 0.2523, 0.7474, 0.0893], ["In", 0.4949, 0.0053, 0.0911], ["In", 0.7452, 0.2559, 0.0871], ["In", 0.5096, 0.4909, 0.0927], ["In", 0.7493, 0.7499, 0.092], ["As", 0.1389, 0.3733, 0.0422], ["As", 0.3622, 0.1156, 0.043], ["As", 0.1385, 0.8813, 0.0417], ["As", 0.3944, 0.6222, 0.0482], ["As", 0.6038, 0.3661, 0.0394], ["As", 0.8833, 0.1407, 0.0392], ["As", 0.6176, 0.8739, 0.0473], ["As", 0.8721, 0.6187, 0.0464], ["In", 0.0338, 0.2495, 0.9879], ["In", 0.2354, 0.0197, 0.9821], ["In", 0.9978, 0.7519, 0.0066], ["In", 0.3049, 0.4739, 0.0017], ["In", 0.4604, 0.2176, 0.9831], ["In", 0.7624, 0.9864, 0.0071], ["In", 0.4944, 0.7541, 0.9968], ["In", 0.7083, 0.5322, 0.0055], ["O", 0.0998, 0.7345, 0.7538], ["Sc", 0.7839, 0.8816, 0.7227], ["O", 0.427, 0.2569, 0.649], ["O", 0.6236, 0.3362, 0.5562], ["O", 0.7925, 0.4789, 0.7333], ["O", 0.7978, 0.1991, 0.5193], ["O", 0.0065, 0.5208, 0.7372], ["O", 0.1823, 0.9991, 0.5541], ["Sc", 0.5677, 0.4633, 0.8459], ["O", 0.7793, 0.28, 0.775], ["O", 0.2205, 0.912, 0.6642], ["O", 0.2985, 0.4636, 0.6712], ["O", 0.2886, 0.8687, 0.7338], ["Sc", 0.2342, 0.7943, 0.7814], ["Sc", 0.8498, 0.6343, 0.5549], ["O", 0.6423, 0.297, 0.7076], ["Sc", 0.9033, 0.8388, 0.6285], ["O", 0.439, 0.9303, 0.6728], ["Sc", 0.3836, 0.4992, 0.7234], ["Sc", 0.3585, 0.077, 0.5459], ["Sc", 0.6986, 0.084, 0.9183], ["O", 0.9045, 0.3501, 0.5841], ["O", 0.7121, 0.2286, 0.8845], ["Sc", 0.4937, 0.3239, 0.5998], ["O", 0.1168, 0.7446, 0.5173], ["Sc", 0.8269, 0.527, 0.9068], ["Sc", 0.3604, 0.5697, 0.537], ["Sc", 0.5553, 0.9843, 0.712], ["O", 0.6662, 0.5284, 0.8013], ["Sc", 0.2403, 0.1478, 0.8496], ["Sc", 0.2885, 0.0275, 0.7036], ["O", 0.043, 0.3727, 0.9467], ["O", 0.4026, 0.3348, 0.74], ["O", 0.5802, 0.0982, 0.6689], ["O", 0.9559, 0.5459, 0.5152], ["O", 0.2253, 0.5032, 0.5154], ["O", 0.2132, 0.708, 0.6753], ["Sc", 0.1167, 0.6892, 0.6289], ["Sc", 0.0924, 0.0432, 0.7855], ["Sc", 0.3455, 0.3675, 0.8979], ["Sc", 0.2602, 0.2583, 0.6438], ["Sc", 0.8055, 0.3108, 0.835], ["O", 0.2836, 0.2042, 0.5162], ["Sc", 0.8326, 0.1119, 0.7678], ["O", 0.3998, 0.4945, 0.8596], ["O", 0.9899, 0.628, 0.5893], ["O", 0.2228, 0.6026, 0.9741], ["Sc", 0.0775, 0.3901, 0.8761], ["O", 0.0579, 0.0984, 0.6459], ["O", 0.6905, 0.9396, 0.9505], ["O", 0.9898, 0.7564, 0.6729], ["Sc", 0.9154, 0.3593, 0.7493], ["O", 0.8226, 0.6913, 0.9101], ["Sc", 0.7531, 0.7872, 0.9502], ["O", 0.2933, 0.9863, 0.866], ["O", 0.1353, 0.4885, 0.8314], ["O", 0.0805, 0.8472, 0.6054], ["O", 0.5734, 0.0552, 0.8814], ["Sc", 0.2548, 0.5806, 0.8577], ["Sc", 0.362, 0.552, 0.6246], ["Sc", 0.6364, 0.1654, 0.5413], ["O", 0.5851, 0.3256, 0.8143], ["O", 0.8741, 0.0685, 0.9201], ["O", 0.3629, 0.7276, 0.5157], ["O", 0.7237, 0.5432, 0.571], ["O", 0.4383, 0.9746, 0.5091], ["O", 0.0842, 0.3369, 0.6513], ["O", 0.8614, 0.364, 0.4753], ["O", 0.2991, 0.0935, 0.6408], ["O", 0.8964, 0.914, 0.5719], ["O", 0.8342, 0.4632, 0.6488], ["O", 0.1628, 0.9117, 0.9385], ["O", 0.4687, 0.6744, 0.6488], ["O", 0.5609, 0.5065, 0.722], ["Sc", 0.9321, 0.3105, 0.5271], ["Sc", 0.5991, 0.495, 0.5349], ["O", 0.3729, 0.3589, 0.9609], ["O", 0.4338, 0.0887, 0.7294], ["Sc", 0.7338, 0.1701, 0.6794], ["O", 0.2576, 0.6505, 0.8036], ["O", 0.0998, 0.4381, 0.5758], ["O", 0.2311, 0.2009, 0.7018], ["O", 0.6168, 0.196, 0.9553], ["Sc", 0.6864, 0.4667, 0.68], ["O", 0.1203, 0.0099, 0.7266], ["O", 0.7029, 0.0139, 0.5487], ["Sc", 0.4441, 0.8437, 0.5481], ["O", 0.369, 0.091, 0.9506], ["O", 0.7223, 0.4426, 0.8743], ["Sc", 0.6519, 0.3919, 0.7611], ["Sc", 0.1281, 0.5622, 0.7792], ["O", 0.4946, 0.5703, 0.5759], ["Sc", 0.9387, 0.1275, 0.8683], ["O", 0.3767, 0.8005, 0.9572], ["Sc", 0.9848, 0.466, 0.6184], ["O", 0.9302, 0.6849, 0.8267], ["Sc", 0.9161, 0.6089, 0.699], ["O", 0.5812, 0.79, 0.5716], ["O", 0.6234, 0.8277, 0.7215], ["Sc", 0.7466, 0.3703, 0.6027], ["Sc", 0.5552, 0.2132, 0.8577], ["O", 0.0823, 0.096, 0.9684], ["O", 0.486, 0.1568, 0.5751], ["O", 0.8822, 0.2082, 0.706], ["O", 0.9805, 0.1574, 0.5581], ["Sc", 0.455, 0.0542, 0.6303], ["O", 0.2458, 0.6227, 0.5913], ["O", 0.456, 0.4702, 0.5046], ["O", 0.2304, 0.4682, 0.7475], ["Sc", 0.7301, 0.8531, 0.5602], ["Sc", 0.2156, 0.353, 0.5493], ["O", 0.3895, 0.9529, 0.5862], ["O", 0.8978, 0.9364, 0.7666], ["O", 0.2205, 0.1582, 0.791], ["O", 0.5264, 0.3497, 0.8936], ["Sc", 0.618, 0.6547, 0.6106], ["O", 0.0488, 0.5568, 0.6621], ["O", 0.2076, 0.2883, 0.8756], ["O", 0.0785, 0.3192, 0.7331], ["O", 0.7433, 0.2211, 0.6239], ["Sc", 0.3548, 0.784, 0.6833], ["Sc", 0.2234, 0.7519, 0.9444], ["Sc", 0.2439, 0.2865, 0.7526], ["O", 0.7838, 0.7421, 0.6007], ["Sc", 0.1723, 0.9993, 0.6187], ["O", 0.6002, 0.4209, 0.6313], ["Sc", 0.4871, 0.2313, 0.7041], ["O", 0.9883, 0.9905, 0.5056], ["O", 0.184, 0.7296, 0.8847], ["O", 0.1172, 0.8809, 0.8108], ["O", 0.6488, 0.6815, 0.9767], ["O", 0.0448, 0.6972, 0.9501], ["O", 0.1812, 0.221, 0.5894], ["O", 0.7906, 0.7545, 0.5171], ["O", 0.0888, 0.2939, 0.5096], ["Sc", 0.0454, 0.1656, 0.7065], ["Sc", 0.131, 0.4487, 0.6956], ["Sc", 0.12, 0.8345, 0.7021], ["O", 0.7148, 0.0403, 0.7305], ["Sc", 0.0253, 0.2249, 0.6109], ["O", 0.6819, 0.6288, 0.6668], ["Sc", 0.1487, 0.9069, 0.8715], ["O", 0.6029, 0.156, 0.4826], ["Sc", 0.9892, 0.9653, 0.9425], ["Sc", 0.0588, 0.8781, 0.5464], ["O", 0.3498, 0.402, 0.5877], ["Sc", 0.9827, 0.711, 0.8865], ["Sc", 0.1166, 0.1288, 0.5234], ["O", 0.0886, 0.0674, 0.8529], ["Sc", 0.9655, 0.7955, 0.7848], ["O", 0.7591, 0.4543, 0.9535], ["O", 0.2131, 0.4826, 0.9062], ["Sc", 0.5653, 0.6745, 0.7061], ["O", 0.3971, 0.1846, 0.8704], ["O", 0.1376, 0.1053, 0.4639], ["O", 0.9463, 0.2893, 0.8674], ["O", 0.9906, 0.153, 0.7685], ["Sc", 0.1013, 0.5791, 0.5436], ["O", 0.8942, 0.4353, 0.8049], ["O", 0.6363, 0.5853, 0.4828], ["O", 0.4073, 0.6676, 0.7243], ["O", 0.9882, 0.5383, 0.8972], ["Sc", 0.4176, 0.0362, 0.8984], ["Sc", 0.8656, 0.0532, 0.5403], ["O", 0.8226, 0.9177, 0.6681], ["Sc", 0.0969, 0.5288, 0.9457], ["O", 0.8847, 0.8679, 0.9792], ["Sc", 0.8224, 0.5734, 0.788], ["Sc", 0.6646, 0.3378, 0.9246], ["O", 0.8266, 0.1288, 0.8279], ["O", 0.9908, 0.8761, 0.8915], ["O", 0.8575, 0.7099, 0.7459]]}, "definitions": "The barrier for holes is the channel's valence edge less the insulator's, and that for electrons is the insulator's conduction edge less the channel's. By our own rule, the glass's valence edge passes over one filled level for every 20 anions, which in oxides usually puts it 0.2 to 0.7 eV under the highest, and with nitrogen can put it further. Its conduction edge passes over up to as many empty levels that are spread over fewer than ten atoms.", "run_times": ["r²SCAN and HSE06 on the channel's crystal in our DFT code (8 atoms): 52 s on 16 vCPUs (AMD EPYC).", "melt, quench and vibrations of the glass with PET-MAD, 6 runs (105 atoms): 959 to 2,937 s each on 4 vCPUs (AMD EPYC, Intel Xeon).", "r²SCAN relaxation of the glass in our DFT code, 6 runs (105 atoms): 75 to 466 s each on 16 vCPUs (AMD EPYC, Intel Xeon).", "levels of the glass in our DFT code, once with HSE06 and twice with dielectric-dependent PBE0, 6 runs (105 atoms): 253 to 497 s each on 16 vCPUs (AMD EPYC).", "melt and quench of the insulator on the channel with PET-MAD, 10 runs (260 atoms): 1,104 to 1,432 s each on 16 vCPUs (AMD EPYC).", "r²SCAN relaxation of the stack in our DFT code, 10 runs (260 atoms): 466 to 978 s each on 16 vCPUs (Intel Xeon)."]}